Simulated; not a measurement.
{"title": "First ligand exchange, on hydroxylated α-Al₂O₃(0001), with 15.3 bridging OH per nm²: NbF₅ monomer binds at O–H and loses F as HF", "sort": "first ligand exchange", "process": "Steps of this sort occur in a precursor's half-cycle of atomic layer deposition. These molecules and this surface are one of many combinations that were calculated for comparison, and need not be a working process.", "equation": "O–H* + NbF₅ → O–NbF₄* + HF", "notation": "A star marks what is bound to the surface. NbF₅ arrives as a monomer. Such compounds can form dimers or chains, and the energies leave out what it takes to part those.", "surface": "hydroxylated α-Al₂O₃(0001), with 15.3 bridging OH per nm²", "molecules": ["NbF₅, niobium pentafluoride", "HF, hydrogen fluoride"], "series": [{"series": "on several surfaces: NbF₅ monomer binds at X–H and loses F as HF", "what_changes": "the surface", "here": "hydroxylated α-Al₂O₃(0001), with 15.3 bridging OH per nm²"}, {"series": "on hydroxylated α-Al₂O₃(0001), with 15.3 bridging OH per nm²: MF₅ binds at O–H and loses F as HF", "what_changes": "the central atom M", "here": "Nb (monomer)"}, {"series": "on hydroxylated α-Al₂O₃(0001), with 15.3 bridging OH per nm²: NbL₅ binds at O–H and loses L as HL", "what_changes": "the ligand L", "here": "F (monomer)"}], "method": {"slab": "The slab was cut from the bulk crystal, with 4 Al–O₃–Al layers, of which the lowest is held. Each outer Al was replaced by three H. Its back is bare and relaxed. The cell has r²SCAN+rVV10's own lattice constants. For this record DFT relaxed all but the 35 held atoms of the slab's 154 (Al₄₉H₂₁O₈₄), in a periodic cell of 12.58 by 12.58 Å at 120° (1.37 nm²) that is 22.5 Å high. Any DFT that went into making the slab beforehand, as for its lattice constants, was done in our DFT code, another plane-wave PAW code.", "dft": "Plane-wave PAW DFT in VASP 6.6.1, with a cutoff of 500 eV, the Γ point alone, Gaussian smearing of 0.01 eV and a dipole correction. Each gas is one molecule in a box, at the same cutoff. The PAW datasets are VASP's Al, F_GW_new, H_GW, Nb_sv_GW and O_GW_new, whose projectors are applied in real space on slabs. Structures were converged on r²SCAN+rVV10's own forces, to 0.03 eV/Å unless a doubt says otherwise, by our optimiser, in which a learned potential only chooses the next point. Each energy is then a single point from a fresh start, with its total moment held at a whole number. Where a closed shell on a slab had orbitals that polarise easily, or a narrow gap, a start with opposed moments was tried too, and a triplet if that won, if the gap was narrow or, in r²SCAN+rVV10, if one atom had filled and empty levels close together. A molecule with a small gap was tried at other total moments. Other methods began from r²SCAN+rVV10's moments, and on a slab kept an open shell's total. The lowest state is given, and that search can miss a lower one. The values in HSE06-D3(BJ), rev-vdW-DF2 and RPBE are such single points on r²SCAN+rVV10's structures, and not those methods' own minima or saddles. RPBE has no dispersion term, so can put a state that dispersion binds, as it does a large adsorbed molecule, far too high. Short launches in RPBE start each run, seed its spins, and print the charges of r²SCAN+rVV10's orbitals, which they then hold still. Their energies and forces, of which VASP can warn, aren't used.", "search": "Paths were searched with the potential PET-MAD (PET-MAD-S 1.6, learned from r²SCAN without spin), with D3(BJ) added. From 28 choices of reacting atoms it relaxed 212 poses with the bonds half made, tried to climb from 32 of them to saddles, and drove the bonds from 20 other starts, and found 21 paths, repeats included. The choices were of these sorts: at an OH bonded to two Al, with that group's own hydrogen; at an OH bonded to two Al, with the proton of a neighbour, an OH bonded to two Al; at an OH bonded to two Al, with that group's own hydrogen, from a start that also touches an OH bonded to two Al. A second learned potential made 168 further searches for saddles and relaxed 200 poses of the adsorbed gas. 5 of the lowest paths were then tried in DFT. The record gives one that runs downhill from the gas if there is one, and otherwise the lowest, preferring those without side reactions. Each saddle has a negative curvature in DFT, and was followed down on both sides. A lower path, or another reaction altogether, may exist. Any barrier between the gas and the path's start wasn't searched for in DFT.", "zero_point_terms": "They are harmonic, from the vibrations of 16 atoms at and around the reacting bonds, with all the others held. Each is for r²SCAN+rVV10's own states, and needn't suit a method whose value is between others. DFT's are from central differences of 0.03 Å, which soften the turning of an X–H, so that a free H₂'s or HF's reads up to about 200i cm⁻¹. "}, "known_errors": ["This sort of step missed our check against measurements. Against 4 measured apparent activation energies, of silanes with silica's OH and of water with Al–CH₃, with zero-point terms added, r²SCAN+rVV10 was off by 0.27 eV on average (31% of their mean size), and too low in 2. On the same structures the error was 0.26 eV (30%) in HSE06-D3(BJ), 0.28 eV (33%) in rev-vdW-DF2, 0.48 eV (56%) in RPBE. Of 5 differences over 0.3 eV between those cases, r²SCAN+rVV10 had the right sign in 3, and was off by 0.45 eV (55%) on average. One reference was measured in supercritical CO₂, and one is our slope through two measured rates. No barrier of a metal precursor, or on a nitride, was checked. As a rough test of energies, one molecule's ligand exchanges in r²SCAN+rVV10 released this share of a whole cycle's measured heat, which includes the film's condensation: 72% for Al₂O₃. These checks, and any counts of repeated searches, are from calculations in our DFT code, another code. On our DFT code's structures for 81 cases, VASP's barriers and energies differed from that code's by a mean 0.016 eV in r²SCAN+rVV10 (1.4% of their mean size), by 0.009 eV or less in HSE06-D3(BJ) and RPBE (under 1%), and by 0.031 eV in rev-vdW-DF2 (3%). In the 38 quickest of 64 cases that were repeated whole, r²SCAN+rVV10's values differed by a median 0.013 eV (1%). But three of those searches ended with another path or site, and had values up to fourfold, or 1.5 eV, apart.", "In 97 random steps of this kind, searched with one potential, a second search with twice the tries found a path more than 0.1 eV lower, or one with no barrier, in 16, where barriers averaged 0.9 eV. Three slower ones hadn't ended, and neither search can find a mechanism that wasn't among its routes.", "In our DFT code, a finer k-mesh moved barriers and reaction energies by under 0.01 eV on average (under 1%), and by 0.17 eV at most.", "Energies are electronic ones, extrapolated to no smearing, with no zero-point, thermal or entropy terms and no spin–orbit coupling. They hold for this slab and coverage, and the slab's size wasn't varied for this case."], "reacting_bonds": {"site_and_mechanism": "at an OH bonded to two Al, with that group's own hydrogen, from a start that also touches an OH bonded to two Al", "bonds_to_form": ["H141–F156", "Nb155–O121"], "bonds_to_break": ["O121–H141"], "pairs_that_the_search_drew_together": ["Nb155–O114"], "bonds_free_to_break_or_stay": ["Nb155–F156"]}, "outcome": "One saddle was found on the path. The path's largest rise is from the path's end to the products apart.", "values": [{"quantity": "barrier", "definition": "The energy of the saddle less that of the adsorbed complex. The path itself starts 0.15 eV above the latter, and no barrier between those two was calculated.", "eV": {"r²SCAN+rVV10": 0.68, "HSE06-D3(BJ)": 0.78, "rev-vdW-DF2": 0.79, "RPBE": 1.06}, "agreement": "The slab's 3 methods with dispersion span 0.11 eV, or 16% of r²SCAN+rVV10's value.", "zero_point_term_to_add_eV": {"r²SCAN+rVV10": -0.05}}, {"quantity": "saddle's energy from the gas", "definition": "The energy of the saddle less that of the reactants apart. It's negative where the saddle lies below the gas's level.", "eV": {"r²SCAN+rVV10": -1.25, "HSE06-D3(BJ)": -1.12, "rev-vdW-DF2": -0.93, "RPBE": 0.63}, "agreement": "The slab's 3 methods with dispersion agree on the sign, and span 0.32 eV, or 26% of r²SCAN+rVV10's value. RPBE, without dispersion, has the opposite sign to r²SCAN+rVV10.", "zero_point_term_to_add_eV": {"r²SCAN+rVV10": -0.03}}, {"quantity": "reverse barrier", "definition": "The energy of the saddle less that of the path's end.", "eV": {"r²SCAN+rVV10": 0.95, "HSE06-D3(BJ)": 1.12, "rev-vdW-DF2": 1.02, "RPBE": 1.19}, "agreement": "The slab's 3 methods with dispersion span 0.17 eV, or 18% of r²SCAN+rVV10's value.", "zero_point_term_to_add_eV": {"r²SCAN+rVV10": -0.06}}, {"quantity": "largest rise", "definition": "Each method's own largest rise from one state to a later one, between the reactants and the products, among the states that it calculated. In r²SCAN+rVV10 it's from the path's end to the products apart.", "eV": {"r²SCAN+rVV10": 0.76, "HSE06-D3(BJ)": 0.78, "rev-vdW-DF2": 0.79, "RPBE": 1.06}, "agreement": "The slab's 3 methods with dispersion span 0.03 eV, or 4% of r²SCAN+rVV10's value.", "zero_point_term_to_add_eV": {"r²SCAN+rVV10": -0.08}}, {"quantity": "adsorption energy", "definition": "The energy of the adsorbed complex less that of the reactants apart. It's negative where the gas binds. The value includes a change of the surface's own, in which O128–H151 parted. Places near the reacting sites were searched, and DFT also began from the lowest pose of a separate search over the whole face.", "eV": {"r²SCAN+rVV10": -1.92, "HSE06-D3(BJ)": -1.9, "rev-vdW-DF2": -1.72, "RPBE": -0.43}, "agreement": "The slab's 3 methods with dispersion agree on the sign, and span 0.20 eV, or 10% of r²SCAN+rVV10's value. RPBE, without dispersion, has the same sign as r²SCAN+rVV10.", "zero_point_term_to_add_eV": {"r²SCAN+rVV10": 0.02}}, {"quantity": "reaction energy", "definition": "The energy of the products apart less that of the reactants apart. It's negative where the step releases energy. The surface after was relaxed from this path's end, and may not be in its lowest form.", "eV": {"r²SCAN+rVV10": -1.43, "HSE06-D3(BJ)": -1.56, "rev-vdW-DF2": -1.25, "RPBE": -0.23}, "agreement": "The slab's 3 methods with dispersion agree on the sign, and span 0.31 eV, or 22% of r²SCAN+rVV10's value. RPBE, without dispersion, has the same sign as r²SCAN+rVV10.", "zero_point_term_to_add_eV": {"r²SCAN+rVV10": -0.06}}, {"quantity": "reaction energy before anything leaves", "definition": "The energy of the path's end less that of the reactants apart.", "eV": {"r²SCAN+rVV10": -2.19, "HSE06-D3(BJ)": -2.25, "rev-vdW-DF2": -1.95, "RPBE": -0.57}, "agreement": "The slab's 3 methods with dispersion agree on the sign, and span 0.30 eV, or 14% of r²SCAN+rVV10's value. RPBE, without dispersion, has the same sign as r²SCAN+rVV10.", "zero_point_term_to_add_eV": {"r²SCAN+rVV10": 0.03}}, {"quantity": "desorption energy of what leaves", "definition": "The energy of the products apart less that of the path's end. It includes the surface's relaxation afterwards, and no barrier to it was searched for.", "eV": {"r²SCAN+rVV10": 0.76, "HSE06-D3(BJ)": 0.68, "rev-vdW-DF2": 0.7, "RPBE": 0.34}, "agreement": "The slab's 3 methods with dispersion agree on the sign, and span 0.08 eV, or 11% of r²SCAN+rVV10's value. RPBE, without dispersion, has the same sign as r²SCAN+rVV10.", "zero_point_term_to_add_eV": {"r²SCAN+rVV10": -0.08}}], "rate_constants": {"about": "log₁₀ of rates in s⁻¹ over one saddle at one site, by harmonic transition-state theory. Each takes its method's energies, and r²SCAN+rVV10's quantum vibrations of the atoms that the zero-point terms cover, with those under 50 cm⁻¹ raised to that. The spread is that of the methods with dispersion. It isn't the whole error, since tunnelling, other paths, anharmonic motion and the other atoms' entropy are left out. None is given where a barrier is too low for the theory, or from a molecule that the method binds by under 3kT. They haven't been checked against measurements, and aren't rates of growth or etching.", "tables": [{"of": "From the adsorbed complex over the saddle. The molecule can desorb instead, so this doesn't rank gases by how readily they react.", "rates": [{"celsius": 100, "log10_per_second": {"r²SCAN+rVV10": 3.3, "HSE06-D3(BJ)": 1.9, "rev-vdW-DF2": 1.8, "RPBE": -1.9}, "spread_in_decades": 1.5}, {"celsius": 200, "log10_per_second": {"r²SCAN+rVV10": 5.0, "HSE06-D3(BJ)": 3.9, "rev-vdW-DF2": 3.8, "RPBE": 0.9}, "spread_in_decades": 1.2}, {"celsius": 300, "log10_per_second": {"r²SCAN+rVV10": 6.1, "HSE06-D3(BJ)": 5.2, "rev-vdW-DF2": 5.1, "RPBE": 2.7}, "spread_in_decades": 1.0}, {"celsius": 400, "log10_per_second": {"r²SCAN+rVV10": 6.9, "HSE06-D3(BJ)": 6.1, "rev-vdW-DF2": 6.1, "RPBE": 4.0}, "spread_in_decades": 0.8}]}, {"of": "Backwards from the path's end over the saddle. The molecule can desorb instead, so this doesn't rank gases by how readily they react.", "rates": [{"celsius": 100, "log10_per_second": {"r²SCAN+rVV10": -0.1, "HSE06-D3(BJ)": -2.5, "rev-vdW-DF2": -1.1, "RPBE": -3.4}, "spread_in_decades": 2.4}, {"celsius": 200, "log10_per_second": {"r²SCAN+rVV10": 2.4, "HSE06-D3(BJ)": 0.5, "rev-vdW-DF2": 1.6, "RPBE": -0.2}, "spread_in_decades": 1.9}, {"celsius": 300, "log10_per_second": {"r²SCAN+rVV10": 4.1, "HSE06-D3(BJ)": 2.5, "rev-vdW-DF2": 3.4, "RPBE": 1.9}, "spread_in_decades": 1.6}, {"celsius": 400, "log10_per_second": {"r²SCAN+rVV10": 5.2, "HSE06-D3(BJ)": 3.9, "rev-vdW-DF2": 4.7, "RPBE": 3.4}, "spread_in_decades": 1.3}]}]}, "notes": ["A separate search over sites and conformers found no product of this equation alone that lies more than 0.05 eV below this path's.", "HSE06-D3(BJ)'s exact exchange is on VASP's coarser grid (PRECFOCK = Fast). "], "states": {"about": "All of these are r²SCAN+rVV10's, unless a key names another method. An atom's number is its place in the cell, and a bonded neighbour is any atom within about 1.3 times the sum of the covalent radii, which at a saddle can be a mere contact. Energies count from the surface before the step, with any arriving gas far away. An imaginary wavenumber is from DFT's curvature along a direction that the optimiser's model gave, so its size is roughly a lower limit. Stiff vibrations are the harmonic ones above 1300 cm⁻¹, of the atoms around the reacting bonds alone. A slab's gap and edges are those of the whole thin slab at its k-points, surface states and underside included, so they aren't the material's own. Where a molecule has no bound empty level, its LUMO is a state of its box. The dipole is the whole cell's, and is positive where its positive end is on top. Bader's charges are from VASP's smooth valence density, in basins that critic2 found, and in tests lay up to 0.23 e from those of our DFT code (about 6% of Si's, and 10% of H's). ", "in_order": [{"state": "the surface before the step", "is": "a minimum", "lengths_Å": {"O121–H141": 0.96}, "stiff_vibrations_per_cm": [3583, 3806, 3869], "bonded_neighbours_Å": {"O114": "H135 0.96, Al110 1.83, Al100 1.94", "O121": "H141 0.96, Al107 1.82, Al100 1.93", "H141": "O121 0.96"}, "bader_charges_e": {"O114": -1.46, "O121": -1.47, "H141": 0.64}, "gap_eV": {"r²SCAN+rVV10": 4.98, "HSE06-D3(BJ)": 5.65}, "band_edges_from_the_vacuum_eV": {"r²SCAN+rVV10": {"highest_filled": -5.57, "lowest_empty": -0.59}, "HSE06-D3(BJ)": {"highest_filled": -6.33, "lowest_empty": -0.68}}, "dipole_e_Å": 0.84}, {"state": "the arriving gas", "is": "a molecule of NbF₅", "lengths_Å": {"Nb155–F156": 1.87}, "bonded_neighbours_Å": {"Nb155": "F158 1.84, F160 1.84, F159 1.84, F157 1.87, F156 1.87", "F156": "Nb155 1.87"}, "bader_charges_e": {"Nb155": 3.05, "F156": -0.63}, "homo_lumo_gap_eV": {"r²SCAN+rVV10": 6.52, "HSE06-D3(BJ)": 8.0}}, {"state": "the adsorbed complex", "is": "a minimum off the path, the lowest that was found with the gas whole, which may lie at another site", "energy_eV": -1.92, "lengths_Å": {"Nb155–F156": 1.97, "Nb155–O128": 1.92, "F156–H137": 1.6}, "stiff_vibrations_per_cm": [1455, 2779, 3661, 3813], "bonded_neighbours_Å": {"O128": "Al109 1.86, Al100 2.22, Nb155 1.92", "H137": "O116 0.99", "Nb155": "F160 1.89, F158 1.92, F159 1.92, F157 1.93, F156 1.97, O128 1.92", "F156": "Nb155 1.97"}, "bader_charges_e": {"O128": -1.36, "H137": 0.72, "Nb155": 3.06, "F156": -0.72, "sum over the atoms from the gas": -0.4}, "gap_eV": {"r²SCAN+rVV10": 3.66, "HSE06-D3(BJ)": 4.84}, "dipole_e_Å": -0.45, "other_bonds_since_the_reactants": "O116–H151 and O128–Nb155 formed, and O128–H151 parted"}, {"state": "the path's start", "is": "a minimum", "energy_eV": -1.77, "lengths_Å": {"H141–F156": 2.25, "Nb155–O121": 2.27, "O121–H141": 0.98, "Nb155–O114": 2.65, "Nb155–F156": 1.99}, "other_bonds_since_the_reactants": "O128–Nb155 formed"}, {"state": "the saddle", "is": "a saddle", "energy_eV": -1.25, "lengths_Å": {"H141–F156": 1.11, "Nb155–O121": 2.13, "O121–H141": 1.23, "Nb155–O114": 2.31, "Nb155–F156": 2.31}, "angles_deg": {"O121–H141–F156": 149, "Nb155–F156–H141": 71, "H141–O121–Nb155": 77, "F156–Nb155–O121": 61}, "stiff_vibrations_per_cm": [1733, 3405, 3486], "bonded_neighbours_Å": {"O114": "H135 0.98, Al110 1.86, Al100 1.99, Nb155 2.31", "O121": "H141 1.23, Al107 1.88, Al100 2.00, Nb155 2.13", "H141": "F156 1.11, O121 1.23, Nb155 2.21", "Nb155": "F159 1.87, F157 1.89, F158 1.91, F160 1.94, F156 2.31, O121 2.13, O128 2.31, O114 2.31, H141 2.21", "F156": "H141 1.11, Nb155 2.31"}, "bader_charges_e": {"O114": -1.46, "O121": -1.44, "H141": 0.69, "Nb155": 3.05, "F156": -0.76}, "gap_eV": {"r²SCAN+rVV10": 3.62, "HSE06-D3(BJ)": 4.78}, "dipole_e_Å": -0.35, "other_bonds_since_the_reactants": "O128–Nb155 formed"}, {"state": "the path's end", "is": "a minimum", "energy_eV": -2.19, "lengths_Å": {"H141–F156": 0.99, "Nb155–O121": 1.91, "O121–H141": 3.6, "Nb155–O114": 2.33, "Nb155–F156": 4.69}, "stiff_vibrations_per_cm": [2724, 3428, 3490], "bonded_neighbours_Å": {"O114": "H135 0.98, Al110 1.85, Al100 1.98, Nb155 2.33", "O121": "Al107 1.84, Al100 1.95, Nb155 1.91", "H141": "F156 0.99", "Nb155": "F159 1.89, F157 1.91, F158 1.92, F160 1.93, O121 1.91, O128 2.26, O114 2.33", "F156": "H141 0.99"}, "bader_charges_e": {"O114": -1.48, "O121": -1.38, "H141": 0.75, "Nb155": 3.02, "F156": -0.8}, "gap_eV": {"r²SCAN+rVV10": 4.24, "HSE06-D3(BJ)": 5.41}, "dipole_e_Å": -0.41, "other_bonds_since_the_reactants": "O128–Nb155 formed"}, {"state": "the surface after the step", "is": "a minimum", "lengths_Å": {"Nb155–O121": 1.91, "Nb155–O114": 2.33}, "stiff_vibrations_per_cm": [3426, 3477], "bonded_neighbours_Å": {"O114": "H135 0.98, Al110 1.85, Al100 1.99, Nb155 2.33", "O121": "Al107 1.84, Al100 1.94, Nb155 1.91", "Nb155": "F159 1.91, F157 1.91, F158 1.92, F160 1.93, O121 1.91, O128 2.25, O114 2.33"}, "bader_charges_e": {"O114": -1.48, "O121": -1.38, "Nb155": 3.02}, "gap_eV": {"r²SCAN+rVV10": 4.19, "HSE06-D3(BJ)": 5.36}, "band_edges_from_the_vacuum_eV": {"r²SCAN+rVV10": {"highest_filled": -6.87, "lowest_empty": -2.68}, "HSE06-D3(BJ)": {"highest_filled": -7.67, "lowest_empty": -2.31}}, "dipole_e_Å": -0.14, "other_bonds_since_the_reactants": "O128–Nb155 formed"}, {"state": "the leaving gas", "is": "a molecule of HF", "lengths_Å": {"H141–F156": 0.92}, "stiff_vibrations_per_cm": [4049], "bonded_neighbours_Å": {"H141": "F156 0.92", "F156": "H141 0.92"}, "bader_charges_e": {"H141": 0.77, "F156": -0.77}, "homo_lumo_gap_eV": {"r²SCAN+rVV10": 9.72, "HSE06-D3(BJ)": 10.73}}]}, "structures": {"about": "Positions in Å of the reacting groups and the atoms that hold them, with the vacuum along +z. The slab is periodic in its plane, so two bonded atoms may be printed a cell apart. The minima and saddles are r²SCAN+rVV10's.", "the path's start": "Al100 1.79 5.22 11.24; Al107 -0.91 4.65 11.68; Al110 2.67 7.79 11.73; O114 1.55 6.59 12.58; O121 0.72 4.24 12.54; O128 3.12 4.68 12.59; H135 0.64 6.94 12.63; H141 0.93 3.28 12.46; Nb155 1.79 4.75 14.47; F156 0.69 3.11 14.69; F157 3.05 6.14 14.79; F158 3.18 3.43 14.77; F159 1.70 4.74 16.34; F160 0.16 5.77 14.71", "the saddle": "Al100 1.78 5.20 11.26; Al107 -0.90 4.67 11.72; Al110 2.71 7.81 11.70; O114 1.58 6.65 12.61; O121 0.67 4.36 12.70; O128 3.12 4.74 12.59; H135 0.69 7.07 12.64; H141 0.23 3.68 13.63; Nb155 1.71 5.15 14.37; F156 0.07 3.57 14.72; F157 3.15 6.32 14.72; F158 2.64 3.52 14.72; F159 1.57 5.12 16.24; F160 0.15 6.28 14.66", "the path's end": "Al100 1.77 5.21 11.23; Al107 -0.89 4.65 11.72; Al110 2.70 7.81 11.71; O114 1.55 6.64 12.58; O121 0.70 4.33 12.59; O128 3.11 4.71 12.59; H135 0.67 7.05 12.60; H141 -0.94 1.45 13.99; Nb155 1.54 4.96 14.19; F156 -1.53 1.46 14.79; F157 2.88 6.13 14.88; F158 2.68 3.57 14.87; F159 0.29 3.91 15.16; F160 0.29 6.31 14.79"}, "notes_on_the_results": {"doubts": ["By the adsorbed complex, O128–H151 parted too. The equation doesn't show that, and the energies include it."]}, "run_times": ["search for the step's paths with the learned potential PET-MAD and D3(BJ) (160 atoms): 6,687 s on 16 vCPUs (AMD EPYC).", "first guesses at the step's saddles with the learned potential PET-MAD and D3(BJ) (160 atoms): 535 s on 16 vCPUs (AMD EPYC).", "searches for saddles and their ends with a learned potential, and not DFT, 3 runs (160 atoms): 39 to 334 s each on one shared H100.", "turning groups about their bonds, with no energies: 3 s on 4 vCPUs (AMD EPYC).", "relaxations with a learned potential, and not DFT, 2 runs (158 to 160 atoms): 38 to 61 s each on one shared H100.", "checks of the proposed structures with the learned potential PET-MAD and D3(BJ), 2 runs (160 atoms): 35 to 542 s each on 8 vCPUs (Intel Xeon).", "r²SCAN+rVV10 relaxation in VASP, with the learned potential PET-MAD choosing the steps (154 atoms): 700 s on 16 vCPUs (AMD EPYC).", "r²SCAN+rVV10 single point in VASP, after a rough start in RPBE, 16 runs (154 to 160 atoms): 275 to 485 s each on 32 vCPUs (AMD EPYC, Intel Xeon).", "r²SCAN+rVV10 relaxation of a molecule in VASP, with the learned potential PET-MAD choosing the steps, 2 runs (2 to 6 atoms): 70 to 2,848 s each on 8 vCPUs (AMD EPYC, Intel Xeon).", "r²SCAN+rVV10 single point of a molecule in VASP, after a rough start in RPBE, 2 runs (2 to 6 atoms): 103 to 276 s each on 8 vCPUs (AMD EPYC).", "r²SCAN+rVV10 search for saddles and their ends in VASP, with the learned potential PET-MAD choosing the steps (160 atoms): 6,841 s on 32 vCPUs (AMD EPYC).", "r²SCAN+rVV10 relaxation in VASP, with the learned potential PET-MAD choosing the steps, 12 runs (158 to 160 atoms): 362 to 929 s each on 32 vCPUs (AMD EPYC, Intel Xeon).", "search for the lowest product with the learned potential PET-MAD and D3(BJ) (160 atoms): 719 s on 16 vCPUs (AMD EPYC).", "relaxations with the learned potential PET-MAD and D3(BJ) (158 atoms): 346 s on 16 vCPUs (AMD EPYC).", "rev-vdW-DF2 single point of a molecule in VASP, after a rough start in RPBE, 2 runs (2 to 6 atoms): 39 to 71 s each on 8 vCPUs (AMD EPYC).", "RPBE single point of a molecule in VASP, after a rough start in RPBE, 2 runs (2 to 6 atoms): 17 to 48 s each on 8 vCPUs (AMD EPYC).", "HSE06-D3(BJ) single point of a molecule in VASP, after a rough start in RPBE, 2 runs (2 to 6 atoms): 28 to 68 s each on 8 vCPUs (AMD EPYC).", "rev-vdW-DF2 single point in VASP, after a rough start in RPBE, 5 runs (154 to 160 atoms): 308 to 404 s each on 16 vCPUs (AMD EPYC).", "RPBE single point in VASP, after a rough start in RPBE, 5 runs (154 to 160 atoms): 233 to 346 s each on 16 vCPUs (AMD EPYC, Intel Xeon).", "HSE06-D3(BJ) single point in VASP, after a rough start in RPBE, 5 runs (154 to 160 atoms): 475 to 1,494 s each on 32 vCPUs (AMD EPYC, Intel Xeon).", "r²SCAN+rVV10 force constants by finite differences in VASP, 5 runs (154 to 160 atoms): 7,504 to 9,696 s each on 32 vCPUs (AMD EPYC, Intel Xeon).", "r²SCAN+rVV10 force constants by finite differences in VASP, 2 runs (2 to 6 atoms): 227 to 1,427 s each on 8 vCPUs (AMD EPYC)."]}